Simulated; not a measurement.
{"formula": "Ba2(NO3)(OH)3", "space_group": "P-62m", "property": "large polarons", "method": {"name": "r²SCAN, by Fröhlich's model and Feynman's solution of it, from the band masses, the Born charges and the vibrations at Γ", "program": "dft", "known_error": "In our tests on six simple semiconductors and halides, the electrons' coupling lay within 20% of the value that follows from measurements in five (listed by Devreese, arXiv:cond-mat/0004497) and was half of it in CuCl (whose measured phonon we took from memory), and holes, edges of d or f bands and compounds of Pb, Bi or Po weren't tested."}, "notes": ["Masses are in electron masses, at the polar phonons' energy from each band edge, and α is the Fröhlich coupling. The model leaves out short-range forces, which can trap a carrier whatever its α.", "The remaining notes are on the crystal's structure and ground state.", "The gap in r²SCAN is typically 20 to 30% too narrow, by our tests."], "caution": "Some of these results are doubtful; see the notes after them.", "values": {"electron_frohlich_coupling": 9.59, "electron_polaron_binding_meV": null, "electron_polaron_mass_m_e": null, "hole_frohlich_coupling": 5.91, "hole_polaron_binding_meV": null, "hole_polaron_mass_m_e": null, "mean_longitudinal_polar_phonon_meV": 40}, "structure": {"cell": {"a": 6.94, "c": 3.809}, "sites": [["Ba", "2c", "1/3", "2/3", 0], ["N", "1a", 0, 0, 0], ["H", "3g", 0.3092, 0, 0.5], ["O", "3f", 0.8194, 0, 0], ["O", "3g", 0.4484, 0, 0.5]], "relaxed_in": "r²SCAN", "starting_structure": "a measured one from the Crystallography Open Database"}, "ground_state": {"method": "r²SCAN", "program": "dft", "energy_above_hull_meV_per_atom": 0, "magnetic_order": "none"}, "notes_on_the_results": {"notes": ["ε∞ is 2.75 and ε₀ is 8.75, and 1/ε∞ − 1/ε₀, as a mean over directions, is 0.249. The longitudinal polar modes that screen most lie between 16 and 77 meV. One mean stands for them only roughly.", "Electrons, at A: the conductivity mass is 4.0, and α uses ⟨√m⟩² = 4.0. Summed over the polar modes, α is 9.59, and with a mean phonon of 40 meV the length √(ħ/2mω) is 4.9 Å. The polaron is bound by 506 meV, and its mass is 400. The polaron's binding and mass count as no value, since so strongly coupled a carrier may well trap itself and hop, which a large polaron's model doesn't describe.", "Holes, at A: the conductivity mass is 1.5, and α uses ⟨√m⟩² = 1.5. Summed over the polar modes, α is 5.91, and with a mean phonon of 40 meV the length √(ħ/2mω) is 7.9 Å. The polaron is bound by 263 meV, and its mass is 13. The polaron's binding and mass count as no value, since so strongly coupled a carrier may well trap itself and hop, which a large polaron's model doesn't describe. Another valley at Γ, 0.08 eV further from the gap, is left out.", "The lowest vibration at Γ, at 25 cm⁻¹, is too near zero to tell whether the crystal would distort."]}, "run_times": {"this_property": ["r²SCAN DFPT Γ-point phonons, permittivity and Born charges with their ground state (12 atoms, 96 k-points, further k-points of its own for the field's response): 19 s on 16 vCPUs (AMD EPYC).", "r²SCAN single point with band energies, 4 runs (12 atoms, 96 k-points): from 8 s (bands at 3 k-points) to 15 s (bands at 42 k-points) on 4 vCPUs (AMD EPYC), summing to 44 s.", "Together these used 8.0 vCPU-minutes."]}}